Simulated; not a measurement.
{"formula": "K2CdP2O7", "space_group": "C2/c", "property": "orbital make-up of the electronic states", "method": {"name": "r²SCAN, with Löwdin's projections of the states", "program": "our DFT code", "known_error": "In our tests on 61 crystals, our DFT code and VASP agreed within 0.05 eV on a centre and 1 point on a share nine times in ten, but another choice of orbitals often changes a share by 10 to 60% of itself, and typically moves a centre by 0.1 eV, or by 0.3 for an early metal's d and 0.7 for a metal's p."}, "notes": ["Our DFT code projects the states on free atoms' orbitals, made orthogonal by Löwdin's method, and our own script averages over energy, so counts and shares are approximate.", "A shell's centre is the mean energy of the middle 80% of its filled states, over all its element's atoms, and its marks are the means around their 10% and 90% points. Its count includes its share of the bonds, so a formally empty shell has one too.", "What a shell has below the lowest energy that is counted, as in the 2s bands of N, O and F, is left out, so its count can be short.", "In our tests against measurement (in arXiv:1505.05245 and arXiv:2007.11150), r²SCAN put the d states of Zn and Cd 1.6 to 3.2 eV too high.", "Energies are from the valence-band top, and states are counted down to −12 eV, or −17 for K 3p and Cd 4d. A shell may have gaps between its marks, so its centre is a mean and needn't be a level. Weight in a distant band can pull a mark far out, and the centre too.", "The shares of the highest filled and the lowest empty state are means over any states that are degenerate with them. Those within 0.3 eV can differ, since a flatter band nearby can outweigh that state.", "The remaining notes are on the crystal's structure and ground state.", "The gap in r²SCAN is typically 20 to 30% too narrow, by our tests."], "caution": "Some of these results are doubtful; see the notes after them.", "values": {"filled_shells": {"K 3p": {"electrons_per_atom": 6.0, "centre_eV": -11.31, "lower_mark_eV": -11.4, "upper_mark_eV": -11.2}, "Cd 4d": {"electrons_per_atom": 10.0, "centre_eV": -5.79, "lower_mark_eV": -6.8, "upper_mark_eV": -3.6}, "P 3p": {"electrons_per_atom": 1.1, "centre_eV": -4.89, "lower_mark_eV": -8.5, "upper_mark_eV": -2.2}, "O 2p": {"electrons_per_atom": 5.1, "centre_eV": -2.58, "lower_mark_eV": -6.4, "upper_mark_eV": -0.4}}, "shares_within_0.3_eV_of_the_valence_band_top_percent": {"O 2p": 96, "Cd 4d": 2, "the rest": 2}, "shares_within_0.3_eV_of_the_conduction_band_bottom_percent": {"O 2p": 6, "P 3p": 1, "the rest": 93}, "shares_of_the_highest_filled_state_percent": {"O 2p": 95, "Cd 4d": 4, "the rest": 1}, "shares_of_the_lowest_empty_state_percent": {"O 2p": 4, "the rest": 95}}, "structure": {"cell": {"a": 9.766, "b": 5.56, "c": 12.806, "beta": 106.88}, "sites": [["K", "8f", 0.1497, 0.2073, 0.668], ["Cd", "4c", 0.25, 0.25, 0], ["P", "8f", 0.027, 0.2828, 0.3699], ["O", "4e", 0, 0.1554, 0.25], ["O", "8f", 0.1048, 0.4818, 0.8654], ["O", "8f", 0.1123, 0.0957, 0.4467], ["O", "8f", 0.1241, 0.3219, 0.1215]], "relaxed_in": "r²SCAN", "starting_structure": "a measured one from the Crystallography Open Database"}, "ground_state": {"method": "r²SCAN", "program": "our DFT code", "energy_above_hull_meV_per_atom": 0, "magnetic_order": "none"}, "notes_on_the_results": {"notes": ["The highest energy at which K 3p holds most of the states is −11.15 eV, and the next band begins 1.60 eV above that.", "The rest of the states lies in shells that aren't named, such as most elements' outer s, or in no orbital, as between the atoms. At the conduction-band bottom it is so large that the named shells are a poor description. Most metals' empty p shells aren't projected on, so their neighbours' counts and shares take in part of that weight."]}, "run_times": {"this_property": ["Our DFT code, r²SCAN single point with density of states (24 atoms, 6×6×6 k-mesh, 12×12×12 k-mesh for the density of states): 2.0 min on 16 vCPUs (AMD EPYC)."]}}